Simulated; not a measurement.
{"formula": "Pd2Pt6In", "space_group": "C2/m", "property": "orbital make-up of the electronic states", "method": {"name": "r²SCAN, with Löwdin's projections of the states", "program": "our DFT code", "known_error": "In our tests on 61 crystals, our DFT code and VASP agreed within 0.05 eV on a centre and 1 point on a share nine times in ten, but another choice of orbitals often changes a share by 10 to 60% of itself, and typically moves a centre by 0.1 eV, or by 0.3 for an early metal's d and 0.7 for a metal's p."}, "notes": ["Our DFT code projects the states on free atoms' orbitals, made orthogonal by Löwdin's method, and our own script averages over energy, so counts and shares are approximate.", "A shell's centre is the mean energy of the middle 80% of its filled states, over all its element's atoms, and its marks are the means around their 10% and 90% points. Its count includes its share of the bonds, so a formally empty shell has one too.", "Energies are from the Fermi level, and states are counted down to −12 eV, or −17 for In 5s and In 5p. A shell may have gaps between its marks, so its centre is a mean and needn't be a level. Weight in a distant band can pull a mark far out, and the centre too.", "Densities of states are of both spins, and are converged to about 5%, except beside narrow peaks and in dips. Those at the Fermi level are averaged over about 0.1 eV, so beside a steep edge they take in its tail.", "The rest of the states lies in shells that aren't named, such as most elements' outer s, or in no orbital, as between the atoms. Most metals' empty p shells aren't projected on, so their neighbours' counts and shares take in part of that weight.", "These states are calculated without spin–orbit coupling, which would split In 5p and Pt 5d."], "values": {"filled_shells": {"Pd 4d": {"electrons_per_atom": 9.3, "centre_eV": -2.73, "lower_mark_eV": -4.9, "upper_mark_eV": -0.7}, "Pt 5d": {"electrons_per_atom": 9.0, "centre_eV": -3.21, "lower_mark_eV": -5.8, "upper_mark_eV": -0.7}, "In 5s": {"electrons_per_atom": 1.0, "centre_eV": -7.28, "lower_mark_eV": -9.6, "upper_mark_eV": -2.7}, "In 5p": {"electrons_per_atom": 2.1, "centre_eV": -4.68, "lower_mark_eV": -7.9, "upper_mark_eV": -1.5}}, "states_at_the_fermi_level_per_eV_per_atom": 1.16, "mean_states_per_eV_per_atom_in_ranges_from_the_fermi_level": {"−1.5 to 0 eV": 1.31, "−0.3 to 0 eV": 1.16, "0 to 0.3 eV": 0.9, "0 to 1.5 eV": 0.45}, "shares_at_the_fermi_level_percent": {"Pt 5d": 75, "Pd 4d": 18, "In 5p": 1, "In 5s": 1, "the rest": 5}, "states_at_the_fermi_level_per_eV_per_atom_of_its_element": {"Pd 4d": 0.96, "Pt 5d": 1.31, "In 5s": 0.059, "In 5p": 0.11}}, "structure": {"cell": {"a": 14.262, "b": 2.844, "c": 8.469, "beta": 125.29}, "sites": [["Pd", "4i", 0.3343, 0, 0.0007], ["Pt", "4i", 0.0012, 0, 0.6664], ["Pt", "4i", 0.3321, 0, 0.3312], ["Pt", "4i", 0.3346, 0, 0.6688], ["In", "2a", 0, 0, 0]], "relaxed_in": "r²SCAN", "starting_structure": "a calculated one from the Alexandria database"}, "ground_state": {"method": "r²SCAN", "program": "our DFT code", "energy_above_hull_meV_per_atom": 46, "magnetic_order": "none"}, "notes_on_the_results": {"notes": ["Within 1.5 eV of the Fermi level the density of states, per eV and atom and averaged over about 0.1 eV, is highest (1.55) at −0.90 eV. Within 1.5 eV of the Fermi level it is lowest (0.28) at +1.30 eV.", "The remaining notes are on the crystal's structure and ground state.", "The crystal lies 46 meV per atom above another structure of this formula, one built by analogy with a form of Pd₂Pt₆Sn, in space group P4_2/mnm."]}, "run_times": {"this_property": ["Our DFT code, r²SCAN single point with density of states (9 atoms, 13×13×13 k-mesh, 24×24×24 k-mesh for the density of states): 2.5 min on 16 vCPUs (AMD EPYC)."]}}